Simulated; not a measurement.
{"formula": "Na2Cr2NpS6", "space_group": "C2/m", "property": "altermagnetism and spin splitting", "method": {"name": "r²SCAN", "program": "dft", "known_error": "Its classing of a given order agreed with a second analysis for all 137 antiferromagnets in our tests, so it is as sure as the calculated order and structure."}, "notes": ["These values belong to the calculated collinear order, which may well not be the real one, and another order would have others.", "In the calculated order, spins are opposed in half of the Cr–Np pairs at 3.63 Å and in half at 3.67 Å. The real crystal's pattern can be another.", "The values leave out spin–orbit coupling.", "The remaining notes are on the crystal's structure and ground state.", "A partly filled 5f shell has several states in r²SCAN, and a calculation can end in one that is up to 0.1 eV per atom above the lowest, with another gap and another ranking of the magnetic orders.", "The moments on neptunium are the spins alone, without the orbital moment, which opposes the spin and is usually as large or larger. The real moments on neptunium, and their order, may be quite different, or they may vanish.", "r²SCAN puts the filled 5f levels of neptunium too high and the empty ones too low, so the real gap may be much wider than r²SCAN's.", "r²SCAN can choose the wrong magnetic order, or give one to a crystal that really has none."], "structure": {"cell": {"a": 6.256, "b": 11.022, "c": 7.034, "beta": 107.03}, "sites": [["Na", "4g", 0, 0.1624, 0], ["Cr", "4h", 0, 0.3333, 0.5], ["Np", "2c", 0, 0, 0.5], ["S", "4i", 0.2927, 0, 0.2907], ["S", "8j", 0.2452, 0.182, 0.7056]], "relaxed_in": "r²SCAN", "starting_structure": "a calculated one from the Alexandria database"}, "values": {"is_altermagnet": false, "largest_spin_moment_within_a_sphere_μB": 2.91}, "ground_state": {"method": "r²SCAN", "program": "dft", "energy_above_hull_meV_per_atom": 12, "magnetic_order": "antiferromagnetic"}, "notes_on_the_results": {"notes": ["It isn't an altermagnet, since a translation takes one spin's atoms to the other's, which makes the two spins' bands the same at every k-point. None of the orders that were searched is one."]}}